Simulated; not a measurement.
{"film": "amorphous GeS₂", "guest": "Ni", "charge": "0", "method": "Plane-wave PAW DFT in our DFT code, at Γ, in fixed periodic cells with one added atom of the guest. Many starts were proposed by a learned potential, and r²SCAN found every structure here, with a cutoff of 330 eV, coarse grids and a held total spin. Energies are single points at those structures, with a free spin and the program's search for lower electronic states, in r²SCAN, r²SCAN+rVV10 and PBEsol at 570 eV, and in HSE06 and DD-PBE0 at 510 eV. (The cutoffs are smooth, and the program's warnings quote their upper ends, 10% higher.) Another method may prefer another site, spin or path than r²SCAN's. DD-PBE0 is PBE0 with 1/ε∞ of exact exchange, here 0.23. A full shell with a wide gap was tested for a magnetic state only in r²SCAN. There is no spin–orbit coupling, and no thermal or zero-point term. A cell's highest filled and lowest empty Kohn–Sham levels are given where they lie at the guest, shifted for its images, which can put them outside the gap.", "cells": "The film is modelled by 6 periodic cells, with no surface, which were chosen from 10 for a low energy and a wide gap. First a learned NEP potential quenched them from the melt at a median rate of about 0.5 K/ps under 0.3 GPa, and the learned PET-MAD-S 1.6 annealed those. r²SCAN, in an earlier build of our DFT code, then aged each by keeping whichever of over 100 local disturbances lowered it, and r²SCAN+rVV10 relaxed it to zero stress. This record uses 2 of them. ", "check_against_measurements": "This film and charge haven't been checked. In the method's main check, which it missed, singly charged ions' barriers in SiO₂ and As₂Se₃ were about a quarter too low. Six looser comparisons were from 56% too low to 31% too high, and four disputed or doubtful measurements were missed by factors of 2 to 9.", "known_errors": "Cells' barriers scatter by a median 21% of their mean. A missed chain leaves a barrier too high, and a missed site too low. Searched twice as hard from another seed, 11 barriers under 2.8 eV moved by a mean of 7% (37% at worst). Higher ones are usually too high: 11 moved by a mean of 12% (39% at worst), mostly downwards. The RPA, at r²SCAN's structures, differed from 113 full shells' barriers by a mean of 4%, and VASP's r²SCAN from 14 barriers by 1%. In cells four times as large, 9 barriers at charge +1 moved by a mean of 1.4%, and 3 other saddles weren't found again. Real films have rarer and deeper traps, and other defects, than a few small cells do.", "film_alone": {"atoms_in_a_cell": {"Ge": 34, "S": 68}, "density_g_per_cm3": 2.77, "r²SCAN_permittivity_at_Γ_as_a_median_of_three_cells": {"static": 6.29, "optical": 4.33}, "flaws_summed_over_these_cells": {"Ge with 2 bonds": 3, "Ge with 3 bonds": 2}}, "definitions": "A cell's barrier is the highest top on the lowest chain of hops found that takes the guest from its lowest site to a site at least 10 Å away, and counts from the lowest site. The search, in r²SCAN, pulled the guest from the low sites in many directions, ran elastic bands between some of them, converged the saddles that mattered, and relaxed to both sides of each. The other methods were run only at the first site and r²SCAN's one or two highest tops, so they can miss their own highest. It's that atom's own barrier, with no field and no other defect. The charge is the whole cell's, and the barrier has no correction for its images. The film's strain energy is that of its atoms as they stand, with the guest taken away, over the untouched film. Its lasting change compares the last site with the first, each emptied and relaxed. Two of the film's atoms count as bonded up to 0.33 Å over their covalent radii's sum, unless both are Si, Ge, B or P and they share two or more N, O or C neighbours. A bond is listed as broken or made only if their distance also changes by over 0.5 Å, and a metal's contacts with metals, Si or Ge aren't listed.", "this_charge's_mean_energy_over_the_stablest_at_mid-gap_eV": {"r²SCAN": 0.0, "HSE06": 0.0}, "mean_barrier_eV": {"r²SCAN": 1.64, "r²SCAN+rVV10": 1.66, "PBEsol": 1.6, "HSE06": 1.62, "DD-PBE0": 1.63}, "methods_spread_percent_of_r²SCAN's": 4, "methods_agree_on_the_cells'_order": true, "rates": {"about": "log₁₀ of the rate a second of such a move, from each method's mean barrier, with an assumed prefactor of 10¹³ a second, no field, and the film and the charge unchanged. An error of 0.2 eV is 1.5 powers of ten at 400 °C.", "100 °C": {"r²SCAN": -9.1, "r²SCAN+rVV10": -9.4, "PBEsol": -8.6, "HSE06": -8.9, "DD-PBE0": -9.0, "r²SCAN's_slowest_and_fastest_cells": [-9.8, -8.6]}, "400 °C": {"r²SCAN": 0.7, "r²SCAN+rVV10": 0.6, "PBEsol": 1.0, "HSE06": 0.9, "DD-PBE0": 0.8, "r²SCAN's_slowest_and_fastest_cells": [0.4, 1.0]}}, "by_cell": {"cell 1": {"search": "226 pulls and 12 bands met 174 sites and 23 converged saddles, in 10,461 force calls, of which the last 3,784 gained little or nothing.", "barrier_eV": {"r²SCAN": 1.69, "r²SCAN+rVV10": 1.73, "PBEsol": 1.66, "HSE06": 1.71, "DD-PBE0": 1.72}, "r²SCAN": {"lowest_site": {"film's_bonds_changed": {"broken": {"Ge–S": 1}}, "neighbours_Å": "S 2.16, S 2.21, Ge 2.31, S 2.31", "guest's_Bader_charge_e": 0.42, "cell's_moment_μB": 0, "highest_filled_level": {"share_on_the_guest": 0.72}, "lowest_empty_level": {"share_on_the_guest": 0.29}, "film's_strain_energy_eV": 1.27, "atoms_within_3.6_Å_of_the_guest_xyz": "S -1.64 0.50 1.32; S 1.42 -0.62 -1.58; Ge -0.46 -2.26 0.01; S 1.28 1.89 0.34; S 1.24 -2.95 1.24"}, "highest_top": {"distance_from_the_lowest_site_Å": 9.7, "film's_bonds_changed_since_then": {"broken": {"Ge–S": 1}, "made": {"Ge–S": 1}}, "neighbours_Å": "S 2.08, Ge 2.27, S 2.31, S 2.73", "guest's_Bader_charge_e": 0.37, "cell's_moment_μB": 0, "highest_filled_level": {"share_on_the_guest": 0.76}, "lowest_empty_level": {"share_on_the_guest": 0.29}, "film's_strain_energy_eV": 1.36, "atoms_within_3.6_Å_of_the_guest_xyz": "S -1.58 -0.80 1.10; Ge -1.44 1.76 0.03; S 2.00 -0.96 -0.66; S 1.19 1.33 2.07; Ge 2.59 0.78 -2.03; Ge -2.77 -1.98 -0.32; Ge 1.72 2.93 0.59; S -0.02 3.39 -0.69"}, "hops": [{"top_eV": 1.58, "neighbours_at_the_top_Å": "S 2.13, S 2.21, Ge 2.34, Ge 2.40, S 2.83", "next_site_eV": 0.89, "neighbours_there_Å": "S 2.15, S 2.26, S 2.29, Ge 2.31, S 2.79", "guest_moves_Å": 4.1, "film's_largest_move_Å": 1.5, "lesser_sites_passed": 1}, {"top_eV": 1.3, "neighbours_at_the_top_Å": "S 2.18, S 2.20, S 2.27, S 2.27", "next_site_eV": 0.67, "neighbours_there_Å": "S 2.14, S 2.19, S 2.19, Ge 2.25", "guest_moves_Å": 1.7, "film's_largest_move_Å": 0.8, "lesser_sites_passed": 1}, {"top_eV": 1.65, "neighbours_at_the_top_Å": "S 2.10, S 2.18, Ge 2.21, S 2.72", "next_site_eV": 0.95, "neighbours_there_Å": "Ge 2.17, S 2.20, S 2.21, S 2.26", "guest_moves_Å": 4.8, "film's_largest_move_Å": 0.7, "lesser_sites_passed": 6}, {"top_eV": 1.58, "neighbours_at_the_top_Å": "S 2.19, S 2.21, Ge 2.34, S 2.39, S 2.71", "next_site_eV": 0.95, "neighbours_there_Å": "S 2.18, Ge 2.19, S 2.20, S 2.40, S 2.58", "guest_moves_Å": 2.8, "film's_largest_move_Å": 0.6, "lesser_sites_passed": 1}, {"top_eV": 1.47, "top_is": "the highest point of a pull or a band, as no saddle converged", "neighbours_at_the_top_Å": "S 2.23, S 2.24, S 2.30, Ge 2.43, Ge 2.70", "next_site_eV": 0.93, "neighbours_there_Å": "S 2.13, S 2.22, Ge 2.28, S 2.85", "guest_moves_Å": 1.1, "film's_largest_move_Å": 0.8}, {"top_eV": 1.69, "neighbours_at_the_top_Å": "S 2.08, Ge 2.27, S 2.31, S 2.73", "next_site_eV": 0.74, "neighbours_there_Å": "S 2.12, S 2.17, Ge 2.26, S 2.40", "guest_moves_Å": 3.3, "film's_largest_move_Å": 1.7}], "film's_bonds_changed_at_the_end": {"broken": {"Ge–S": 1}, "made": {"Ge–S": 1}}, "lasting_change_in_the_film_eV": 0.0}}, "cell 2": {"search": "111 pulls and 4 bands met 121 sites and 14 converged saddles, in 5,659 force calls, of which the last 4,039 gained little or nothing.", "barrier_eV": {"r²SCAN": 1.6, "r²SCAN+rVV10": 1.59, "PBEsol": 1.53, "HSE06": 1.52, "DD-PBE0": 1.53}, "r²SCAN": {"lowest_site": {"film's_bonds_changed": "none", "neighbours_Å": "S 2.29, S 2.29, S 2.32, S 2.38, Ge 2.69", "guest's_Bader_charge_e": 0.76, "cell's_moment_μB": 2.0, "guest's_Hirshfeld_moment_μB": 1.31, "lowest_empty_level": {"share_on_the_guest": 0.63}, "film's_strain_energy_eV": 1.28, "atoms_within_3.6_Å_of_the_guest_xyz": "S 1.60 1.42 0.80; S -1.27 -1.85 0.44; S 0.28 -0.60 -2.22; S -1.64 1.72 -0.23; Ge 1.81 -1.85 -0.73; Ge -1.60 -1.75 -1.76"}, "highest_top": {"distance_from_the_lowest_site_Å": 9.3, "film's_bonds_changed_since_then": "none", "neighbours_Å": "S 2.25, S 2.30, S 2.53, S 2.59", "guest's_Bader_charge_e": 0.64, "cell's_moment_μB": 2.0, "guest's_Hirshfeld_moment_μB": 0.91, "highest_filled_level": {"share_on_the_guest": 0.78}, "film's_strain_energy_eV": 1.19, "atoms_within_3.6_Å_of_the_guest_xyz": "S 1.43 -1.72 -0.23; S -0.68 0.40 -2.16; S -1.07 -0.71 2.18; S 2.24 1.31 0.07; S -0.03 2.50 2.14; Ge 0.32 0.65 3.30"}, "hops": [{"top_eV": 1.58, "neighbours_at_the_top_Å": "S 2.21, S 2.25, Ge 2.33, S 2.87", "next_site_eV": 1.11, "neighbours_there_Å": "S 2.14, S 2.19, S 2.25, Ge 2.42, Ge 2.76", "guest_moves_Å": 2.4, "film's_largest_move_Å": 1.5}, {"top_eV": 1.43, "neighbours_at_the_top_Å": "S 2.13, S 2.28, Ge 2.32, S 2.40, Ge 2.79", "next_site_eV": -0.01, "neighbours_there_Å": "S 2.31, S 2.31, S 2.31, S 2.32", "guest_moves_Å": 2.6, "film's_largest_move_Å": 1.4, "lesser_sites_passed": 1}, {"top_eV": 1.25, "top_is": "the highest point of a pull or a band, as no saddle converged", "neighbours_at_the_top_Å": "S 2.36, S 2.40, S 2.46, S 2.48, Ge 2.87", "next_site_eV": 0.93, "neighbours_there_Å": "S 2.42, S 2.50, S 2.50, S 2.57, S 2.65, S 2.73", "guest_moves_Å": 3.7, "film's_largest_move_Å": 0.8, "lesser_sites_passed": 1}, {"top_eV": 1.41, "top_is": "the highest point of a pull or a band, as no saddle converged", "neighbours_at_the_top_Å": "S 2.29, S 2.33, S 2.33", "next_site_eV": 1.04, "neighbours_there_Å": "S 2.27, S 2.28, S 2.33, S 2.37", "guest_moves_Å": 2.5, "film's_largest_move_Å": 0.7, "lesser_sites_passed": 1}, {"top_eV": 1.53, "neighbours_at_the_top_Å": "S 2.17, S 2.23, S 2.31", "next_site_eV": 1.17, "neighbours_there_Å": "S 2.18, S 2.21, S 2.22", "guest_moves_Å": 2.7, "film's_largest_move_Å": 0.6, "lesser_sites_passed": 2}, {"top_eV": 1.6, "neighbours_at_the_top_Å": "S 2.25, S 2.30, S 2.53, S 2.59", "next_site_eV": 1.14, "neighbours_there_Å": "S 2.27, S 2.30, S 2.35, S 2.48", "guest_moves_Å": 3.1, "film's_largest_move_Å": 1.2, "lesser_sites_passed": 2}], "film's_bonds_changed_at_the_end": "none", "lasting_change_in_the_film_eV": 0.0}}}, "doubts": ["Some of these results are doubtful; see the notes after them."], "notes_on_the_results": {"doubts": ["At the highest top in cell 1, the state in HSE06 has opposite spins on different atoms, but the structure was found without spin.", "At the lowest site in cell 1, the guest binds to or undoes a flaw of the cell's own (Ge with 2 bonds), which may hold some of the charge, and may be rarer in a real film.", "At the highest top in cell 2, in PBEsol, a hole lies in the film, or in a new bond between its anions.", "At the highest top in cell 2, in r²SCAN, r²SCAN+rVV10, HSE06 and DD-PBE0, much of the spin lies in the film, away from the guest.", "At the highest top in cell 2, the state in PBEsol has a moment of about 0 μB, but the structure was found with 2.", "At the lowest site in cell 2, the guest binds to or undoes a flaw of the cell's own (Ge with 3 bonds), which may hold some of the charge, and may be rarer in a real film."]}, "run_times": ["further relaxations at one charge, in r²SCAN at the searches' cutoff, in our DFT code, 2 runs (103 atoms): 150 to 308 s each on one H100.", "a stretch of the search for hops, in r²SCAN at the searches' cutoff, in our DFT code, 2 runs (103 atoms): 1,572 to 1,845 s each on one H100.", "single points in r²SCAN, with the search for lower states, in our DFT code, 7 runs (102 to 103 atoms): 384 to 3,685 s each on 8 vCPUs (AMD EPYC 9755, Intel Xeon 6975P-C).", "single points in r²SCAN, then r²SCAN+rVV10, then PBEsol, with the search for lower states, in our DFT code, 6 runs (103 atoms): 468 to 1,640 s each on 8 vCPUs (AMD EPYC 9755, Intel Xeon Platinum 8375C).", "single points in HSE06, then DD-PBE0, with the search for lower states, in our DFT code (103 atoms): 2,350 s on 16 vCPUs (Intel Xeon 6975P-C).", "single points in HSE06, then DD-PBE0, with the search for lower states, in our DFT code, 5 runs (103 atoms): 49 to 76 s each on one H100.", "relaxations of the film with the guest taken out, in r²SCAN at the searches' cutoff, in our DFT code, 2 runs (102 atoms): 365 to 697 s each on 4 vCPUs (AMD EPYC 9755)."]}